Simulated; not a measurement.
{"formula": "LaMg2Ni2", "space_group": "C2/m", "property": "surface energy and work function", "of": {"face": "(0 1 0)", "termination": "LaMg2Ni2, with LaMg2Ni2 at 1.97 Å beneath it as cut"}, "method": {"name": "r²SCAN on a slab", "program": "dft", "known_error": "In our r²SCAN tests, work functions were 0.2 eV too low on average and up to 0.7 (37 faces of 16 crystals), and five elements' mean surface energies within 21% of measurement; compounds' are untested."}, "notes": ["The slab has no spin, so any moment that Ni would take up at the face is left out.", "The surface stress is rough: in our test on one face of a metal, it went from 0.8 to 1.9 N/m with the mesh and the thickness.", "The cut breaks 15.4 La–Mg (3.62 to 3.66 Å), 7.7 La–Ni (2.93 Å), 7.7 Mg–Ni (2.68 Å), 3.9 La–La (3.93 Å), 3.9 Mg–Mg (2.95 Å) and 3.9 Ni–Ni (2.38 Å) bonds per nm², for the two new faces together.", "The slab is bare and stoichiometric. A learned potential (PET-OMat) chose its cut and starting positions, from which r²SCAN relaxed it. A reconstruction may have been missed, and no other thickness was tried."], "values": {"surface_energy_J_per_m2": 1.12, "work_function_eV": 3.39, "tensile_surface_stress_averaged_over_directions_N_per_m": 1.0, "outer_atoms_move_out_from_slab_middle_A": {"Ni": -0.18, "Mg": 0.02, "La": -0.12}}, "structure": {"cell": {"a": 10.151, "b": 3.932, "c": 5.261, "beta": 103.89}, "sites": [["La", "2a", 0, 0, 0], ["Mg", "4i", 0.3405, 0, 0.4202], ["Ni", "4i", 0.2793, 0, 0.8978]], "relaxed_in": "r²SCAN", "starting_structure": "a calculated one from the Alexandria database", "slab": {"atoms": 30, "thickness_A": 11.8, "surface_cell": {"a": 5.26, "b": 10.15, "gamma": 103.9}}}, "ground_state": {"method": "r²SCAN", "program": "dft", "energy_above_hull_meV_per_atom": 13, "magnetic_order": "none"}, "run_times": {"this_property": ["The learned potential PET-OMat, first guess at the structure, which DFT may not use (5 atoms): 8 s on 4 vCPUs (AMD EPYC).", "The learned potential PET-OMat, screening and relaxations of candidate slabs, 4 runs (at most 112 atoms): from 28 s (1 face) to 1.8 min (13 faces) on 16 vCPUs (Intel Xeon), summing to 3.3 min.", "r²SCAN relaxation in a fixed cell, 4 runs (cell with vacuum): from 33 s (15 atoms, 70 k-points, 5 steps) to 86 s (30 atoms, 28 k-points, 4 steps) on 16 vCPUs (Intel Xeon), summing to 3.8 min.", "r²SCAN single point, 8 runs: from 17 s (5 atoms, 2,156 k-points) to 2.5 min (30 atoms, 77 k-points, cell with vacuum) on 16 vCPUs, summing to 7.0 min.", "Together these used 3.8 vCPU-hours.", "These runs were for 4 cuts of its faces together."]}}